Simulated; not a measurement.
{"series": "Two layers of ZrSe₂, antiparallel", "what_changes": "the biaxial strain", "about": "These values are gathered from the members' own records, and the series may have further members that aren't given here. A pair of members is compared in the methods that have both. The methods disagree on it if two put it in opposite orders, each by more than any stated margin, and it's otherwise too close to tell if one is within that margin. Signs are counted likewise. A percentage is null where the mean size is within the margin. Agreement between methods doesn't show that they're right.", "quantities": [{"quantity": "the size of the change in the potential's step between the two hollow stackings, in mV"}, {"quantity": "the barrier to sliding out of the lower hollow, in meV per cell"}, {"quantity": "the binding energy, in meV/Å²"}, {"quantity": "the spacing in the lower hollow, in Å", "methods_and_checks": ["Plane-wave PAW DFT in VASP, for free-standing layers with static nuclei, each in its method's own structure. Any values in HSE06 or the RPA are instead single points on the r²SCAN+rVV10 structures. Each layer's type of structure is assumed, and it may never have been made in that form. r²SCAN+rVV10's steps are 10% off measured ones in bilayers and 20% in thicker stacks, for BN and dichalcogenides. It puts MoS₂'s above those of WS₂, MoSe₂ and WSe₂, where the one study of all four puts it lowest. Barriers, binding energies and gaps weren't checked against measurements, and the one wall's width that was is 51% too large. "], "members": [{"member": "−4% strain", "note": "In rev-vdW-DF2, rev-vdW-DF2 with spin–orbit coupling, optB86b-vdW and LDA a gap is under 0.15 eV, or closed. So small a gap is rough, since the k-mesh and the smearing can move it by a few hundredths of an eV or more. In rev-vdW-DF2, optB86b-vdW and LDA at least one stacking is a semimetal, so the barriers, and any energies from the usual k-points, are rough. Its own record lists a doubt.", "r²SCAN+rVV10": 3.158}, {"member": "−2% strain", "note": "In rev-vdW-DF2, rev-vdW-DF2 with spin–orbit coupling, optB86b-vdW and LDA a gap is under 0.15 eV, or closed. So small a gap is rough, since the k-mesh and the smearing can move it by a few hundredths of an eV or more. In LDA at least one stacking is a semimetal, so the barriers, and any energies from the usual k-points, are rough. Its own record lists a doubt.", "r²SCAN+rVV10": 3.163}, {"member": "0% strain", "note": "In LDA a gap is under 0.15 eV, or closed. So small a gap is rough, since the k-mesh and the smearing can move it by a few hundredths of an eV or more. Its own record lists a doubt.", "r²SCAN+rVV10": 3.164}, {"member": "+2% strain", "r²SCAN+rVV10": 3.163}, {"member": "+4% strain", "r²SCAN+rVV10": 3.158}], "agreement": {"margin": 0.005, "all methods": {"on_each_member's_sign": {"agree": 5, "disagree": 0}, "on_each_pair's_order": {"agree": 1, "disagree": 1, "too_close_to_tell": 8}}}}, {"quantity": "the gap in the hollow that is lower in r²SCAN+rVV10, in eV", "methods_and_checks": ["Plane-wave PAW DFT in VASP, for free-standing layers with static nuclei, each in its method's own structure. Any values in HSE06 or the RPA are instead single points on the r²SCAN+rVV10 structures. Each layer's type of structure is assumed, and it may never have been made in that form. r²SCAN+rVV10's steps are 10% off measured ones in bilayers and 20% in thicker stacks, for BN and dichalcogenides. It puts MoS₂'s above those of WS₂, MoSe₂ and WSe₂, where the one study of all four puts it lowest. Barriers, binding energies and gaps weren't checked against measurements, and the one wall's width that was is 51% too large. "], "members": [{"member": "−4% strain", "note": "In rev-vdW-DF2, rev-vdW-DF2 with spin–orbit coupling, optB86b-vdW and LDA a gap is under 0.15 eV, or closed. So small a gap is rough, since the k-mesh and the smearing can move it by a few hundredths of an eV or more. In rev-vdW-DF2, optB86b-vdW and LDA at least one stacking is a semimetal, so the barriers, and any energies from the usual k-points, are rough. Its own record lists a doubt.", "r²SCAN+rVV10": 0.171, "HSE06": 0.486}, {"member": "−2% strain", "note": "In rev-vdW-DF2, rev-vdW-DF2 with spin–orbit coupling, optB86b-vdW and LDA a gap is under 0.15 eV, or closed. So small a gap is rough, since the k-mesh and the smearing can move it by a few hundredths of an eV or more. In LDA at least one stacking is a semimetal, so the barriers, and any energies from the usual k-points, are rough. Its own record lists a doubt.", "r²SCAN+rVV10": 0.485, "HSE06": 0.826}, {"member": "0% strain", "note": "In LDA a gap is under 0.15 eV, or closed. So small a gap is rough, since the k-mesh and the smearing can move it by a few hundredths of an eV or more. Its own record lists a doubt.", "r²SCAN+rVV10": 0.763, "HSE06": 1.126}, {"member": "+2% strain", "r²SCAN+rVV10": 1.006, "HSE06": 1.387}, {"member": "+4% strain", "r²SCAN+rVV10": 1.208, "HSE06": 1.609}]}, {"quantity": "a lone shear wall's width in the continuum model, in nm", "methods_and_checks": ["Plane-wave PAW DFT in VASP, for free-standing layers with static nuclei, each in its method's own structure. Any values in HSE06 or the RPA are instead single points on the r²SCAN+rVV10 structures. Each layer's type of structure is assumed, and it may never have been made in that form. r²SCAN+rVV10's steps are 10% off measured ones in bilayers and 20% in thicker stacks, for BN and dichalcogenides. It puts MoS₂'s above those of WS₂, MoSe₂ and WSe₂, where the one study of all four puts it lowest. Barriers, binding energies and gaps weren't checked against measurements, and the one wall's width that was is 51% too large. "], "members": [{"member": "−4% strain", "note": "In rev-vdW-DF2, rev-vdW-DF2 with spin–orbit coupling, optB86b-vdW and LDA a gap is under 0.15 eV, or closed. So small a gap is rough, since the k-mesh and the smearing can move it by a few hundredths of an eV or more. In rev-vdW-DF2, optB86b-vdW and LDA at least one stacking is a semimetal, so the barriers, and any energies from the usual k-points, are rough. Its own record lists a doubt.", "r²SCAN+rVV10": 4.72}, {"member": "−2% strain", "note": "In rev-vdW-DF2, rev-vdW-DF2 with spin–orbit coupling, optB86b-vdW and LDA a gap is under 0.15 eV, or closed. So small a gap is rough, since the k-mesh and the smearing can move it by a few hundredths of an eV or more. In LDA at least one stacking is a semimetal, so the barriers, and any energies from the usual k-points, are rough. Its own record lists a doubt.", "r²SCAN+rVV10": 4.65}, {"member": "0% strain", "note": "In LDA a gap is under 0.15 eV, or closed. So small a gap is rough, since the k-mesh and the smearing can move it by a few hundredths of an eV or more. Its own record lists a doubt.", "r²SCAN+rVV10": 4.58}, {"member": "+2% strain", "r²SCAN+rVV10": 4.49}, {"member": "+4% strain", "r²SCAN+rVV10": 4.38}]}]}